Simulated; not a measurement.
{"material": "HfN on CdTe(001)", "family": "semiconductors under one contact", "design": {"semiconductor": "CdTe", "face": "(001)", "contact": "HfN"}, "name": "HfN on CdTe(001)", "semiconductor": "CdTe", "semiconductor_face": "(001)", "contact": "HfN", "contact_structure": "rock salt", "contact_space_group": "Fm-3m", "spin": "none, so any magnetic order is left out", "terminating_element": null, "segregated_element": null, "method": "Periodic cells of alternating semiconductor and contact, each with two interfaces and its own orientation of the contact, which takes the strain. The learned potential PET-MAD chose each cell's endings and arrangement. Our DFT code then relaxed all but the semiconductor's middle in r²SCAN (PAW, 480 eV). A barrier joins r²SCAN's Fermi level to the bulk's HSE06 band edges through the electrostatic potential in that middle, with spin–orbit coupling in the valence edge. It and the interface energy are means of the cell's two interfaces. The interface energy is against the bulk semiconductor and the strained contact, whose strain energy is the learned potential's, at the chemical potentials given, which are in the middle of any range that is left free, and against the pure element for any added atoms. That with no reservoir has each cell at the potentials that favour it least, of those that the two crystals allow. A relaxation has settled once its forces are under 0.12 eV/Å and the next step promises under 0.03 eV, or once they are under 0.35 eV/Å and two steps have gained under 0.03 eV.", "check_against_measurements": {"summary": "The calculated electron barriers were compared with 84 published values, for cleanly laid metals and a few silicides on 16 semiconductors, and their difference between two semiconductors under one contact was 0.42 eV off (root mean square), or 0.38 eV without two partly finished cases. Diamond, SiC, GaN and ZnO were then set aside, as their barriers had been 0.6 to 1.2 eV off in separate checks of changing the contact, and on the other eleven it was 0.30 eV off, against 0.58 eV for predicting none, with barriers that were 0.16 eV too low on average, and nearly 0.4 eV on ZnS, ZnTe and CdTe. The difference between two contacts on one III–V crystal was worse than predicting none, and so was that between two nitrides or other such compounds on Si or Ge. On Ge, counting a later comparison, six of the seven contacts that were calculated under 0.35 eV measure 0.49 to 0.60. The ordered alloys, InAs, GaSb, AlSb, AlP, BP, BAs, BeTe, CdSe, the polar faces of CdS, compound contacts on any of these but Si and Ge, hole barriers, interface energies and the effect of changing the face are unchecked.", "properties": {"electron barrier": {"bar": "missed, with an error in a change of 0.42 eV, against a bar of 0.40 and 1.50 for predicting no change, once two partly finished cases are counted", "least_change_taken_as_resolved": "0.45 eV"}}, "failed": {"a barrier's change between two contacts on one III–V crystal": "an error in a change of 0.22 eV, against a bar of 0.40 and 0.17 for predicting no change", "a barrier's change between two nitrides or other such compounds on Si or Ge": "an error in a change of 0.36 eV, against a bar of 0.40 and 0.26 for predicting no change"}}, "notes": ["every interface is clean and at 0 K; the search lets the outer 3 to 4 Å of each crystal mix, which for a reactive metal can take up most or all of the contact, as that may be only 11 Å thick", "the search is short and can miss the lowest arrangement, and the barriers have no image lowering or band bending", "the k-mesh is shifted to leave out the zone's centre, so states at a band's very edge aren't sampled; a negative barrier means that the Fermi level lies in the band, and its size is rough", "VASP supplied the band edges' small steps from the k-mesh to the true extrema, and the spin–orbit shift"], "caution": "Some of these results are doubtful; see the notes after them.", "electron_barrier_eV": 0.36, "hole_barrier_eV": 0.88, "hse06_band_gap_eV": 1.24, "interface_energy_J_per_m2": 0.94, "interface_energy_with_no_reservoir_J_per_m2": 1.43, "values_are": "means over the cells", "cells_without_a_result": 0, "barrier_standard_error_eV": 0.22, "barrier_standard_error_is": "from these cells' scatter", "chemical_potentials_against_the_elements_eV": {"Cd": -0.57, "Te": -0.57, "Hf": -1.88, "N": -1.88}, "cells": [{"contact_face": "(100)", "contact_strains_percent": [2.5, 2.5], "area_angstrom2": 43.0, "formula": "Cd14Hf24N24Te16", "electron_barrier_eV": 0.79, "hole_barrier_eV": 0.46, "interface_energy_J_per_m2": 1.03, "k_mesh": [4, 4, 1], "largest_force_eV_per_angstrom": 0.073, "relaxation_settled": true, "thickest_mixed_layer_angstrom": 0.0, "contact_atoms": 48, "contact_atoms_over_3.6_angstrom_from_the_semiconductors": 44, "structure_from_the_learned_potential": {"lattice_angstrom": [[4.639, 4.639, 0.0], [-4.639, 4.639, 0.0], [-0.012, 2.383, 39.939]], "species": ["N", "N", "N", "N", "Hf", "Hf", "Hf", "Hf", "Hf", "Hf", "N", "N", "N", "N", "Hf", "Hf", "Te", "Te", "Cd", "Cd", "Te", "Te", "Cd", "Cd", "Te", "Te", "Cd", "Cd", "Te", "Te", "Cd", "Cd", "Te", "Te", "Cd", "Cd", "Te", "Te", "Cd", "Cd", "Te", "Te", "Cd", "Cd", "Te", "Te", "Hf", "Hf", "N", "N", "N", "N", "Hf", "Hf", "Hf", "Hf", "Hf", "Hf", "N", "N", "N", "N", "N", "N", "N", "N", "Hf", "Hf", "Hf", "Hf", "N", "N", "N", "N", "Hf", "Hf", "Hf", "Hf"], "cartesian_positions_angstrom": [[0.011, 2.312, -16.526], [-2.307, 4.632, -16.529], [2.332, 4.632, -16.529], [0.011, 6.951, -16.526], [-2.31, 2.312, -16.616], [-2.309, 6.951, -16.616], [-4.629, 4.631, -16.612], [0.011, 4.632, -16.612], [0.013, 2.309, -14.405], [0.013, 6.948, -14.404], [-2.307, 2.312, -14.419], [-2.308, 6.951, -14.42], [0.013, 4.633, -14.384], [-4.626, 4.634, -14.384], [2.332, 4.633, -14.265], [-2.307, 4.633, -14.265], [2.337, 4.654, -11.452], [-2.302, 4.655, -11.452], [0.017, 4.645, -9.828], [0.017, 9.284, -9.828], [0.013, 6.965, -8.194], [0.013, 2.327, -8.194], [-2.305, 2.319, -6.558], [2.334, 2.319, -6.558], [-2.32, 4.639, -4.92], [2.32, 4.639, -4.92], [4.639, 4.639, -3.28], [0.0, 4.639, -3.28], [0.0, 2.32, -1.64], [0.0, 6.959, -1.64], [2.32, 6.959, 0.0], [2.32, 2.32, 0.0], [-2.32, 4.639, 1.64], [2.32, 4.639, 1.64], [4.639, 4.639, 3.28], [0.0, 4.639, 3.28], [0.0, 2.32, 4.92], [0.0, 6.959, 4.92], [2.322, 6.954, 6.557], [2.321, 2.315, 6.556], [-2.331, 4.634, 8.191], [2.308, 4.634, 8.192], [-0.013, 4.615, 9.827], [-0.012, 9.254, 9.827], [0.009, 6.938, 11.448], [0.002, 2.299, 11.447], [-0.0, 2.37, 14.264], [-0.007, 7.011, 14.265], [-0.003, 4.685, 14.38], [-0.002, 0.046, 14.38], [2.316, 2.375, 14.411], [-2.323, 2.376, 14.412], [2.315, 4.695, 14.4], [-2.322, 4.689, 14.4], [-0.005, 4.69, 16.606], [-0.005, 0.052, 16.606], [2.315, 2.373, 16.612], [-2.323, 2.372, 16.612], [2.316, 4.693, 16.522], [-2.323, 4.692, 16.522], [-0.002, 7.01, 16.526], [-0.002, 2.371, 16.525], [-0.001, 0.054, 18.874], [-2.321, 2.374, 18.875], [2.318, 2.374, 18.874], [-0.001, 4.693, 18.874], [-2.322, 4.693, 18.823], [-0.003, 2.374, 18.841], [-0.003, 7.013, 18.84], [2.317, 4.694, 18.823], [-0.001, 7.014, 21.064], [2.318, 4.694, 21.056], [-2.321, 4.694, 21.056], [-0.001, 2.375, 21.064], [-2.322, 2.376, 21.096], [-0.003, 0.056, 21.11], [-0.003, 4.695, 21.11], [2.317, 2.376, 21.096]]}, "structure_relaxed_in_r2scan": {"lattice_angstrom": [[4.639, 4.639, 0.0], [-4.639, 4.639, 0.0], [-0.016, 2.38, 39.893]], "species": ["N", "N", "N", "N", "Hf", "Hf", "Hf", "Hf", "Hf", "Hf", "N", "N", "N", "N", "Hf", "Hf", "Te", "Te", "Cd", "Cd", "Te", "Te", "Cd", "Cd", "Te", "Te", "Cd", "Cd", "Te", "Te", "Cd", "Cd", "Te", "Te", "Cd", "Cd", "Te", "Te", "Cd", "Cd", "Te", "Te", "Cd", "Cd", "Te", "Te", "Hf", "Hf", "N", "N", "N", "N", "Hf", "Hf", "Hf", "Hf", "Hf", "Hf", "N", "N", "N", "N", "N", "N", "N", "N", "Hf", "Hf", "Hf", "Hf", "N", "N", "N", "N", "Hf", "Hf", "Hf", "Hf"], "cartesian_positions_angstrom": [[0.015, 2.312, -16.527], [-2.306, 4.634, -16.525], [2.334, 4.634, -16.525], [0.015, 6.951, -16.527], [-2.304, 2.315, -16.603], [-2.304, 6.954, -16.603], [-4.625, 4.632, -16.618], [0.014, 4.632, -16.618], [0.015, 2.313, -14.426], [0.015, 6.952, -14.426], [-2.306, 2.313, -14.414], [-2.306, 6.952, -14.414], [0.015, 4.634, -14.378], [-4.624, 4.634, -14.378], [2.334, 4.634, -14.271], [-2.306, 4.634, -14.271], [2.334, 4.642, -11.445], [-2.305, 4.642, -11.445], [0.015, 4.643, -9.835], [0.015, 9.282, -9.835], [0.01, 6.963, -8.194], [0.01, 2.324, -8.194], [-2.31, 2.32, -6.558], [2.329, 2.32, -6.558], [-2.32, 4.639, -4.92], [2.32, 4.639, -4.92], [4.639, 4.639, -3.28], [0.0, 4.639, -3.28], [0.0, 2.32, -1.64], [0.0, 6.959, -1.64], [2.32, 6.959, 0.0], [2.32, 2.32, 0.0], [-2.32, 4.639, 1.64], [2.32, 4.639, 1.64], [4.639, 4.639, 3.28], [0.0, 4.639, 3.28], [0.0, 2.32, 4.92], [0.0, 6.959, 4.92], [2.319, 6.957, 6.56], [2.319, 2.318, 6.56], [-2.328, 4.637, 8.197], [2.312, 4.637, 8.197], [-0.01, 4.626, 9.842], [-0.01, 9.265, 9.842], [0.003, 6.95, 11.456], [-0.0, 2.31, 11.456], [-0.0, 2.373, 14.282], [-0.004, 7.013, 14.282], [-0.001, 4.685, 14.392], [-0.001, 0.046, 14.392], [2.318, 2.376, 14.428], [-2.321, 2.376, 14.428], [2.317, 4.693, 14.435], [-2.321, 4.69, 14.435], [-0.002, 4.693, 16.615], [-0.002, 0.054, 16.615], [2.318, 2.371, 16.633], [-2.322, 2.371, 16.633], [2.318, 4.69, 16.532], [-2.321, 4.69, 16.533], [-0.002, 7.013, 16.54], [-0.002, 2.374, 16.54], [-0.002, 0.05, 18.861], [-2.323, 2.375, 18.856], [2.316, 2.375, 18.857], [-0.002, 4.69, 18.861], [-2.322, 4.694, 18.815], [-0.002, 2.371, 18.86], [-0.003, 7.01, 18.86], [2.317, 4.694, 18.815], [-0.001, 7.014, 21.053], [2.317, 4.689, 21.047], [-2.322, 4.689, 21.047], [-0.001, 2.375, 21.053], [-2.321, 2.372, 21.048], [-0.002, 0.054, 21.09], [-0.002, 4.693, 21.09], [2.318, 2.371, 21.048]]}}, {"contact_face": "(100)", "contact_strains_percent": [-3.4, -3.4], "area_angstrom2": 86.1, "formula": "Cd28Hf53N54Te33", "electron_barrier_eV": -0.17, "hole_barrier_eV": 1.41, "interface_energy_J_per_m2": 0.5, "rough_electron_barriers_at_the_semiconductors_upper_and_lower_faces_from_the_field_in_its_middle_eV": [-0.01, -0.34], "k_mesh": [4, 4, 1], "largest_force_eV_per_angstrom": 0.093, "relaxation_settled": true, "thickest_mixed_layer_angstrom": 0.0, "contact_atoms": 107, "contact_atoms_over_3.6_angstrom_from_the_semiconductors": 80, "structure_from_the_learned_potential": {"lattice_angstrom": [[9.278, 0.0, 0.0], [0.0, 9.278, 0.0], [-0.059, -2.316, 40.083]], "species": ["N", "Hf", "Hf", "N", "N", "N", "N", "N", "N", "Hf", "N", "N", "Hf", "Hf", "Hf", "Hf", "Hf", "Hf", "N", "N", "N", "Hf", "Hf", "Hf", "Hf", "Hf", "Hf", "N", "N", "N", "N", "Hf", "Hf", "N", "N", "Hf", "Te", "Te", "Te", "Te", "Te", "Cd", "Cd", "Cd", "Cd", "Te", "Te", "Te", "Te", "Cd", "Cd", "Cd", "Cd", "Te", "Te", "Te", "Te", "Cd", "Cd", "Cd", "Cd", "Te", "Te", "Te", "Te", "Cd", "Cd", "Cd", "Cd", "Te", "Te", "Te", "Te", "Cd", "Cd", "Cd", "Cd", "Te", "Te", "Te", "Te", "Cd", "Cd", "Cd", "Cd", "Te", "Te", "Te", "Te", "Cd", "Cd", "Cd", "Cd", "Te", "Te", "Te", "Te", "Hf", "Hf", "N", "Hf", "Hf", "N", "N", "Hf", "Hf", "N", "N", "Hf", "N", "N", "N", "N", "Hf", "Hf", "Hf", "Hf", "Hf", "Hf", "N", "N", "Hf", "Hf", "N", "Hf", "Hf", "N", "N", "N", "N", "N", "N", "N", "N", "N", "N", "N", "N", "N", "N", "N", "Hf", "Hf", "Hf", "Hf", "Hf", "Hf", "Hf", "Hf", "Hf", "N", "N", "N", "N", "N", "N", "N", "N", "N", "Hf", "Hf", "Hf", "Hf", "Hf", "Hf", "Hf", "Hf", "Hf"], "cartesian_positions_angstrom": [[6.972, 6.958, -16.612], [2.331, 5.409, -16.724], [2.33, 8.507, -16.724], [3.889, 0.77, -16.54], [3.889, 3.868, -16.54], [3.884, 6.958, -16.571], [0.778, 3.868, -16.536], [0.782, 6.958, -16.57], [0.778, 0.77, -16.536], [2.332, 2.319, -16.697], [6.972, 3.877, -16.519], [6.972, 0.761, -16.52], [5.444, 8.488, -16.653], [5.444, 5.429, -16.653], [8.497, 5.429, -16.652], [8.496, 8.486, -16.651], [5.435, 2.319, -16.637], [8.505, 2.319, -16.63], [2.333, 5.406, -14.545], [2.333, 8.51, -14.544], [2.334, 2.319, -14.483], [3.863, 0.771, -14.341], [3.864, 3.868, -14.341], [0.802, 3.867, -14.333], [0.802, 0.771, -14.332], [3.857, 6.959, -14.337], [0.808, 6.958, -14.334], [5.431, 8.45, -14.363], [5.43, 5.465, -14.364], [8.515, 8.452, -14.362], [8.514, 5.464, -14.365], [6.97, 0.764, -14.268], [6.971, 3.874, -14.266], [5.409, 2.319, -14.258], [8.536, 2.319, -14.246], [6.973, 6.956, -13.721], [2.337, 6.956, -11.707], [2.332, 0.662, -11.545], [2.329, 3.976, -11.547], [6.972, 4.844, -11.47], [6.974, 9.075, -11.471], [4.674, 4.613, -9.802], [4.679, 0.022, -9.802], [-0.009, 4.611, -9.798], [-0.009, 0.023, -9.8], [4.62, 6.957, -8.228], [0.048, 6.958, -8.228], [4.668, 2.318, -8.18], [9.274, 2.318, -8.178], [6.973, 2.319, -6.498], [6.976, 6.958, -6.561], [2.335, 2.319, -6.526], [2.336, 6.958, -6.517], [6.959, 4.639, -4.92], [6.959, 9.278, -4.92], [2.32, 4.639, -4.92], [2.32, 9.278, -4.92], [0.0, 0.0, -3.28], [0.0, 4.639, -3.28], [4.639, 0.0, -3.28], [4.639, 4.639, -3.28], [0.0, 2.32, -1.64], [0.0, 6.959, -1.64], [4.639, 2.32, -1.64], [4.639, 6.959, -1.64], [2.32, 6.959, 0.0], [2.32, 2.32, 0.0], [6.959, 6.959, 0.0], [6.959, 2.32, 0.0], [2.32, 9.278, 1.64], [2.32, 4.639, 1.64], [6.959, 9.278, 1.64], [6.959, 4.639, 1.64], [4.639, 4.639, 3.28], [4.639, 0.0, 3.28], [9.278, 4.639, 3.28], [9.278, 0.0, 3.28], [4.639, 6.959, 4.92], [4.639, 2.32, 4.92], [9.278, 6.959, 4.92], [9.278, 2.32, 4.92], [6.96, 2.226, 6.554], [6.96, 7.05, 6.555], [2.321, 2.243, 6.507], [2.321, 7.034, 6.508], [2.311, 4.638, 8.007], [6.963, 4.638, 8.088], [2.309, 0.0, 8.273], [6.951, -0.001, 8.41], [4.618, 4.633, 9.574], [0.022, 4.635, 9.6], [4.569, 9.269, 9.981], [0.053, 9.272, 10.003], [0.22, 2.502, 11.44], [0.23, 6.767, 11.441], [4.383, 6.752, 11.449], [4.382, 2.512, 11.447], [2.272, 3.048, 13.682], [2.274, 6.232, 13.691], [6.936, 4.639, 14.159], [8.463, 6.314, 14.157], [8.462, 2.968, 14.156], [0.791, 4.639, 14.248], [3.724, 4.639, 14.27], [5.334, 6.182, 14.194], [5.332, 3.1, 14.193], [6.842, 7.672, 14.315], [6.839, 1.607, 14.316], [5.458, 0.002, 14.285], [3.774, 7.749, 14.367], [3.772, 1.532, 14.368], [0.868, 1.647, 14.424], [0.864, 7.634, 14.425], [2.181, 0.001, 14.384], [0.76, 4.641, 16.48], [3.786, 4.641, 16.539], [6.912, 4.64, 16.534], [6.937, 1.536, 16.545], [6.937, 7.746, 16.545], [8.473, 6.184, 16.415], [8.473, 3.097, 16.414], [0.707, 1.552, 16.568], [0.708, 7.729, 16.57], [5.374, 0.002, 16.44], [3.81, 7.712, 16.594], [3.81, 1.571, 16.593], [5.354, 6.182, 16.44], [5.354, 3.1, 16.441], [2.261, 0.002, 16.518], [2.272, 6.18, 16.559], [2.272, 3.101, 16.564], [8.467, 0.001, 16.648], [0.73, 4.641, 18.856], [0.726, 1.55, 18.911], [0.726, 7.732, 18.912], [6.914, 4.641, 18.858], [6.919, 1.545, 18.908], [6.919, 7.736, 18.907], [3.825, 4.641, 18.871], [3.824, 1.553, 18.92], [3.824, 7.729, 18.92], [5.374, 3.094, 18.789], [5.37, 0.002, 18.798], [5.374, 6.188, 18.788], [2.274, 3.098, 18.862], [2.279, 0.002, 18.834], [2.274, 6.185, 18.861], [8.453, 3.1, 18.799], [8.455, 0.002, 18.905], [8.454, 6.182, 18.799], [8.456, 3.097, 21.085], [8.458, 0.004, 21.16], [8.456, 6.188, 21.086], [5.373, 3.096, 21.083], [5.37, 0.004, 21.1], [5.373, 6.189, 21.083], [2.276, 3.096, 21.079], [2.276, 0.004, 21.081], [2.275, 6.19, 21.078], [3.827, 1.548, 21.198], [3.827, 7.738, 21.198], [3.827, 4.643, 21.169], [0.722, 1.551, 21.203], [0.722, 7.736, 21.204], [0.72, 4.643, 21.166], [6.911, 1.55, 21.22], [6.911, 7.736, 21.221], [6.913, 4.643, 21.134]]}, "structure_relaxed_in_r2scan": {"lattice_angstrom": [[9.278, 0.0, 0.0], [0.0, 9.278, 0.0], [-0.053, -2.317, 40.167]], "species": ["N", "Hf", "Hf", "N", "N", "N", "N", "N", "N", "Hf", "N", "N", "Hf", "Hf", "Hf", "Hf", "Hf", "Hf", "N", "N", "N", "Hf", "Hf", "Hf", "Hf", "Hf", "Hf", "N", "N", "N", "N", "Hf", "Hf", "N", "N", "Hf", "Te", "Te", "Te", "Te", "Te", "Cd", "Cd", "Cd", "Cd", "Te", "Te", "Te", "Te", "Cd", "Cd", "Cd", "Cd", "Te", "Te", "Te", "Te", "Cd", "Cd", "Cd", "Cd", "Te", "Te", "Te", "Te", "Cd", "Cd", "Cd", "Cd", "Te", "Te", "Te", "Te", "Cd", "Cd", "Cd", "Cd", "Te", "Te", "Te", "Te", "Cd", "Cd", "Cd", "Cd", "Te", "Te", "Te", "Te", "Cd", "Cd", "Cd", "Cd", "Te", "Te", "Te", "Te", "Hf", "Hf", "N", "Hf", "Hf", "N", "N", "Hf", "Hf", "N", "N", "Hf", "N", "N", "N", "N", "Hf", "Hf", "Hf", "Hf", "Hf", "Hf", "N", "N", "Hf", "Hf", "N", "Hf", "Hf", "N", "N", "N", "N", "N", "N", "N", "N", "N", "N", "N", "N", "N", "N", "N", "Hf", "Hf", "Hf", "Hf", "Hf", "Hf", "Hf", "Hf", "Hf", "N", "N", "N", "N", "N", "N", "N", "N", "N", "Hf", "Hf", "Hf", "Hf", "Hf", "Hf", "Hf", "Hf", "Hf"], "cartesian_positions_angstrom": [[6.968, 6.958, -16.509], [2.328, 5.417, -16.724], [2.328, 8.5, -16.724], [3.887, 0.772, -16.506], [3.887, 3.866, -16.507], [3.876, 6.958, -16.541], [0.771, 3.868, -16.508], [0.782, 6.958, -16.536], [0.772, 0.77, -16.508], [2.328, 2.319, -16.717], [6.967, 3.867, -16.511], [6.967, 0.772, -16.512], [5.443, 8.479, -16.677], [5.443, 5.438, -16.677], [8.494, 5.438, -16.68], [8.494, 8.479, -16.68], [5.437, 2.319, -16.677], [8.501, 2.319, -16.677], [2.327, 5.404, -14.522], [2.327, 8.513, -14.522], [2.329, 2.319, -14.478], [3.856, 0.772, -14.36], [3.856, 3.866, -14.361], [0.802, 3.864, -14.36], [0.802, 0.774, -14.36], [3.851, 6.958, -14.341], [0.808, 6.958, -14.328], [5.418, 8.469, -14.373], [5.418, 5.448, -14.373], [8.517, 8.467, -14.374], [8.518, 5.45, -14.374], [6.967, 0.759, -14.31], [6.967, 3.88, -14.31], [5.418, 2.319, -14.317], [8.519, 2.319, -14.313], [6.966, 6.959, -13.853], [2.326, 6.963, -11.653], [2.326, 0.735, -11.472], [2.324, 3.902, -11.472], [6.965, 4.866, -11.499], [6.966, 9.051, -11.5], [4.68, 4.612, -9.844], [4.682, 0.025, -9.843], [-0.028, 4.614, -9.844], [-0.028, 0.026, -9.844], [4.615, 6.958, -8.227], [0.032, 6.959, -8.226], [4.672, 2.319, -8.17], [9.253, 2.32, -8.17], [6.963, 2.32, -6.514], [6.962, 6.958, -6.586], [2.323, 2.32, -6.559], [2.324, 6.958, -6.547], [6.959, 4.639, -4.92], [6.959, 9.278, -4.92], [2.32, 4.639, -4.92], [2.32, 9.278, -4.92], [0.0, 0.0, -3.28], [0.0, 4.639, -3.28], [4.639, 0.0, -3.28], [4.639, 4.639, -3.28], [0.0, 2.32, -1.64], [0.0, 6.959, -1.64], [4.639, 2.32, -1.64], [4.639, 6.959, -1.64], [2.32, 6.959, 0.0], [2.32, 2.32, 0.0], [6.959, 6.959, 0.0], [6.959, 2.32, 0.0], [2.32, 9.278, 1.64], [2.32, 4.639, 1.64], [6.959, 9.278, 1.64], [6.959, 4.639, 1.64], [4.639, 4.639, 3.28], [4.639, 0.0, 3.28], [9.278, 4.639, 3.28], [9.278, 0.0, 3.28], [4.639, 6.959, 4.92], [4.639, 2.32, 4.92], [9.278, 6.959, 4.92], [9.278, 2.32, 4.92], [6.958, 2.229, 6.581], [6.958, 7.05, 6.581], [2.32, 2.249, 6.543], [2.32, 7.03, 6.543], [2.339, 4.64, 8.021], [6.976, 4.64, 8.075], [2.291, 0.001, 8.267], [6.963, 0.0, 8.377], [4.649, 4.639, 9.63], [0.035, 4.64, 9.632], [4.571, 9.278, 9.986], [0.043, 9.279, 10.07], [0.187, 2.51, 11.435], [0.187, 6.77, 11.435], [4.42, 6.783, 11.434], [4.42, 2.495, 11.434], [2.276, 3.05, 13.647], [2.276, 6.232, 13.647], [6.921, 4.641, 14.227], [8.478, 6.312, 14.198], [8.478, 2.97, 14.198], [0.794, 4.641, 14.252], [3.719, 4.641, 14.27], [5.316, 6.185, 14.221], [5.315, 3.097, 14.221], [6.849, 7.672, 14.35], [6.849, 1.61, 14.35], [5.48, 0.002, 14.314], [3.775, 7.738, 14.372], [3.775, 1.545, 14.373], [0.875, 1.659, 14.435], [0.875, 7.623, 14.434], [2.2, 0.002, 14.416], [0.766, 4.641, 16.481], [3.785, 4.641, 16.564], [6.917, 4.641, 16.538], [6.944, 1.534, 16.565], [6.944, 7.749, 16.564], [8.464, 6.173, 16.438], [8.465, 3.11, 16.438], [0.709, 1.554, 16.556], [0.709, 7.728, 16.555], [5.368, 0.002, 16.424], [3.809, 7.708, 16.594], [3.809, 1.575, 16.594], [5.359, 6.172, 16.444], [5.359, 3.11, 16.444], [2.266, 0.002, 16.524], [2.27, 6.182, 16.605], [2.27, 3.1, 16.606], [8.479, 0.002, 16.686], [0.732, 4.641, 18.939], [0.726, 1.547, 18.973], [0.726, 7.735, 18.973], [6.916, 4.641, 18.949], [6.925, 1.542, 18.986], [6.925, 7.74, 18.986], [3.82, 4.641, 18.951], [3.822, 1.554, 18.99], [3.823, 7.729, 18.99], [5.369, 3.094, 18.787], [5.378, 0.002, 18.782], [5.369, 6.188, 18.787], [2.282, 3.103, 18.876], [2.286, 0.002, 18.829], [2.282, 6.18, 18.876], [8.454, 3.097, 18.805], [8.449, 0.002, 18.901], [8.454, 6.186, 18.804], [8.456, 3.095, 21.093], [8.463, 0.002, 21.14], [8.456, 6.187, 21.093], [5.378, 3.097, 21.085], [5.372, 0.002, 21.097], [5.378, 6.185, 21.085], [2.276, 3.096, 21.097], [2.277, 0.002, 21.088], [2.276, 6.186, 21.096], [3.828, 1.545, 21.283], [3.828, 7.737, 21.283], [3.829, 4.641, 21.29], [0.736, 1.553, 21.291], [0.736, 7.73, 21.291], [0.724, 4.641, 21.28], [6.91, 1.555, 21.31], [6.91, 7.727, 21.31], [6.915, 4.641, 21.253]]}}, {"contact_face": "(110)", "contact_strains_percent": [2.5, -3.4], "area_angstrom2": 86.1, "formula": "Cd28Hf48N48Te36", "electron_barrier_eV": 0.17, "hole_barrier_eV": 1.08, "interface_energy_J_per_m2": 0.97, "k_mesh": [4, 2, 1], "largest_force_eV_per_angstrom": 0.222, "relaxation_settled": true, "thickest_mixed_layer_angstrom": 0.0, "contact_atoms": 96, "contact_atoms_over_3.6_angstrom_from_the_semiconductors": 72, "structure_from_the_learned_potential": {"lattice_angstrom": [[4.639, 4.639, 0.0], [-9.278, 9.278, 0.0], [-3.217, 1.067, 39.763]], "species": ["Hf", "Hf", "Hf", "Hf", "Hf", "Hf", "N", "N", "N", "N", "N", "N", "Hf", "Hf", "Hf", "Hf", "Hf", "Hf", "N", "N", "N", "N", "N", "N", "N", "N", "N", "N", "N", "N", "Hf", "Hf", "Hf", "Hf", "Hf", "Hf", "Te", "Te", "Te", "Te", "Te", "Te", "Cd", "Cd", "Cd", "Cd", "Te", "Te", "Te", "Te", "Cd", "Cd", "Cd", "Cd", "Te", "Te", "Te", "Te", "Cd", "Cd", "Cd", "Cd", "Te", "Te", "Te", "Te", "Cd", "Cd", "Cd", "Cd", "Te", "Te", "Te", "Te", "Cd", "Cd", "Cd", "Cd", "Te", "Te", "Te", "Te", "Cd", "Cd", "Cd", "Cd", "Te", "Te", "Te", "Te", "Cd", "Cd", "Cd", "Cd", "Te", "Te", "Te", "Te", "Te", "Te", "Hf", "Hf", "Hf", "Hf", "Hf", "Hf", "N", "N", "N", "N", "N", "N", "N", "N", "N", "N", "N", "N", "Hf", "Hf", "Hf", "Hf", "Hf", "Hf", "N", "N", "N", "N", "N", "N", "Hf", "Hf", "Hf", "Hf", "Hf", "Hf", "N", "N", "N", "N", "N", "N", "Hf", "Hf", "Hf", "Hf", "Hf", "Hf", "N", "N", "N", "N", "N", "N", "Hf", "Hf", "Hf", "Hf", "Hf", "Hf"], "cartesian_positions_angstrom": [[-1.761, 8.698, -17.518], [-7.176, 9.475, -17.522], [-4.077, 6.381, -17.516], [-4.856, 11.795, -17.519], [-0.988, 3.287, -17.502], [1.331, 5.606, -17.5], [-3.304, 10.249, -17.525], [-5.626, 7.928, -17.525], [-2.53, 4.835, -17.504], [-0.213, 7.152, -17.504], [0.558, 1.742, -17.508], [2.879, 4.063, -17.508], [-4.468, 9.09, -15.865], [-2.147, 11.411, -15.864], [1.718, 2.904, -15.84], [4.036, 5.221, -15.839], [-1.368, 5.99, -15.83], [0.951, 8.311, -15.828], [-2.917, 7.542, -15.836], [-0.595, 9.864, -15.837], [-6.01, 10.635, -15.837], [-3.695, 12.954, -15.836], [0.177, 4.446, -15.805], [2.493, 6.768, -15.801], [-5.623, 7.925, -14.534], [-3.303, 10.247, -14.534], [-2.546, 4.837, -14.509], [-0.213, 7.166, -14.509], [0.565, 1.742, -14.51], [2.881, 4.052, -14.505], [-1.775, 8.712, -14.26], [-4.08, 6.401, -14.246], [-7.163, 9.478, -14.251], [-4.853, 11.782, -14.235], [-0.974, 3.284, -14.191], [1.345, 5.595, -14.175], [-0.324, 4.914, -11.972], [-3.373, 12.656, -11.964], [-6.171, 10.768, -11.903], [2.904, 6.379, -11.887], [-2.957, 7.611, -11.895], [-0.669, 9.95, -11.884], [0.649, 7.723, -10.897], [4.481, 4.618, -9.899], [-4.677, 9.173, -9.925], [0.055, 4.448, -9.24], [-0.018, 7.015, -8.22], [-4.7, 6.822, -8.369], [-4.595, 11.55, -8.238], [0.054, 2.046, -8.005], [-2.209, 11.616, -6.587], [2.514, 2.298, -6.473], [-2.397, 2.324, -6.497], [-2.558, 7.008, -6.588], [-6.959, 9.278, -4.92], [2.32, 4.639, -4.92], [-2.32, 4.639, -4.92], [-2.32, 9.278, -4.92], [0.0, 9.278, -3.28], [-4.639, 9.278, -3.28], [4.639, 4.639, -3.28], [0.0, 4.639, -3.28], [-4.639, 6.959, -1.64], [-4.639, 11.598, -1.64], [0.0, 2.32, -1.64], [0.0, 6.959, -1.64], [-2.32, 2.32, 0.0], [-2.32, 6.959, 0.0], [-2.32, 11.598, 0.0], [2.32, 2.32, 0.0], [-2.32, 4.639, 1.64], [-2.32, 9.278, 1.64], [-6.959, 9.278, 1.64], [2.32, 4.639, 1.64], [4.639, 4.639, 3.28], [0.0, 4.639, 3.28], [0.0, 9.278, 3.28], [-4.639, 9.278, 3.28], [0.0, 2.32, 4.92], [0.0, 6.959, 4.92], [-4.639, 6.959, 4.92], [-4.639, 11.598, 4.92], [-2.291, 11.713, 6.575], [2.364, 2.121, 6.569], [2.323, 6.866, 6.497], [-2.34, 7.166, 6.47], [-2.661, 4.693, 7.988], [-2.269, 9.338, 8.234], [-7.136, 9.25, 8.341], [2.483, 4.608, 8.28], [-0.142, 4.667, 8.914], [-4.738, 9.333, 9.727], [0.026, 9.15, 10.071], [2.549, 4.795, 11.206], [-2.738, 2.922, 11.826], [-6.417, 11.202, 11.842], [-8.669, 8.89, 11.875], [-0.396, 5.153, 11.856], [-3.302, 8.055, 11.895], [-5.971, 6.137, 11.911], [-2.278, 9.381, 14.221], [-4.588, 7.065, 14.238], [-5.338, 12.462, 14.22], [-7.673, 10.154, 14.226], [0.809, 6.305, 14.22], [-1.499, 3.973, 14.224], [2.377, 4.743, 14.463], [0.052, 2.421, 14.464], [-0.724, 7.836, 14.485], [-3.042, 5.514, 14.49], [-3.808, 10.924, 14.504], [-6.13, 8.606, 14.505], [-5.747, 5.896, 15.814], [-3.426, 8.22, 15.814], [-0.336, 5.126, 15.797], [-2.654, 2.808, 15.799], [-8.834, 8.997, 15.802], [-6.516, 11.315, 15.803], [1.213, 3.584, 15.806], [-1.107, 1.264, 15.808], [-1.882, 6.674, 15.832], [-4.202, 4.356, 15.831], [-4.972, 9.766, 15.842], [-7.288, 7.447, 15.843], [2.372, 4.742, 17.475], [0.052, 2.423, 17.478], [-0.721, 7.832, 17.494], [-3.04, 5.513, 17.495], [-6.133, 8.608, 17.5], [-3.813, 10.928, 17.5], [0.822, 6.285, 17.481], [-1.497, 3.967, 17.483], [-5.364, 12.475, 17.485], [-7.683, 10.156, 17.487], [-2.27, 9.377, 17.499], [-4.588, 7.059, 17.502], [-0.337, 5.127, 19.061], [-6.521, 11.314, 19.056], [-3.428, 8.22, 19.072], [-2.656, 2.808, 19.06], [-8.84, 8.995, 19.056], [-5.748, 5.899, 19.07], [-7.296, 7.447, 19.101], [-4.205, 4.353, 19.103], [-1.113, 1.263, 19.088], [-4.977, 9.767, 19.1], [-1.886, 6.673, 19.104], [1.207, 3.583, 19.088], [0.05, 2.423, 20.668], [-6.134, 8.608, 20.678], [-3.042, 5.514, 20.689], [2.368, 4.743, 20.669], [-3.815, 10.927, 20.68], [-0.724, 7.833, 20.689], [-2.272, 9.378, 20.652], [0.819, 6.287, 20.646], [-5.366, 12.475, 20.636], [-4.591, 7.058, 20.65], [-1.501, 3.967, 20.646], [-7.686, 10.155, 20.637]]}, "structure_relaxed_in_r2scan": {"lattice_angstrom": [[4.639, 4.639, 0.0], [-9.278, 9.278, 0.0], [-3.177, 1.012, 39.788]], "species": ["Hf", "Hf", "Hf", "Hf", "Hf", "Hf", "N", "N", "N", "N", "N", "N", "Hf", "Hf", "Hf", "Hf", "Hf", "Hf", "N", "N", "N", "N", "N", "N", "N", "N", "N", "N", "N", "N", "Hf", "Hf", "Hf", "Hf", "Hf", "Hf", "Te", "Te", "Te", "Te", "Te", "Te", "Cd", "Cd", "Cd", "Cd", "Te", "Te", "Te", "Te", "Cd", "Cd", "Cd", "Cd", "Te", "Te", "Te", "Te", "Cd", "Cd", "Cd", "Cd", "Te", "Te", "Te", "Te", "Cd", "Cd", "Cd", "Cd", "Te", "Te", "Te", "Te", "Cd", "Cd", "Cd", "Cd", "Te", "Te", "Te", "Te", "Cd", "Cd", "Cd", "Cd", "Te", "Te", "Te", "Te", "Cd", "Cd", "Cd", "Cd", "Te", "Te", "Te", "Te", "Te", "Te", "Hf", "Hf", "Hf", "Hf", "Hf", "Hf", "N", "N", "N", "N", "N", "N", "N", "N", "N", "N", "N", "N", "Hf", "Hf", "Hf", "Hf", "Hf", "Hf", "N", "N", "N", "N", "N", "N", "Hf", "Hf", "Hf", "Hf", "Hf", "Hf", "N", "N", "N", "N", "N", "N", "Hf", "Hf", "Hf", "Hf", "Hf", "Hf", "N", "N", "N", "N", "N", "N", "Hf", "Hf", "Hf", "Hf", "Hf", "Hf"], "cartesian_positions_angstrom": [[-1.783, 8.671, -17.501], [-7.198, 9.447, -17.498], [-4.098, 6.356, -17.499], [-4.879, 11.768, -17.495], [-1.008, 3.26, -17.466], [1.31, 5.578, -17.456], [-3.326, 10.221, -17.505], [-5.648, 7.901, -17.506], [-2.554, 4.805, -17.495], [-0.233, 7.127, -17.496], [0.536, 1.715, -17.499], [2.854, 4.036, -17.499], [-4.494, 9.068, -15.824], [-2.166, 11.384, -15.824], [1.696, 2.877, -15.802], [4.022, 5.185, -15.805], [-1.394, 5.97, -15.804], [0.929, 8.284, -15.796], [-2.942, 7.518, -15.825], [-0.621, 9.834, -15.825], [-6.032, 10.609, -15.817], [-3.719, 12.924, -15.817], [0.15, 4.416, -15.814], [2.471, 6.736, -15.816], [-5.644, 7.902, -14.529], [-3.331, 10.224, -14.529], [-2.572, 4.815, -14.513], [-0.236, 7.139, -14.506], [0.542, 1.709, -14.507], [2.861, 4.025, -14.503], [-1.793, 8.685, -14.213], [-4.1, 6.369, -14.19], [-7.188, 9.451, -14.195], [-4.871, 11.758, -14.166], [-1.0, 3.25, -14.173], [1.321, 5.565, -14.15], [-0.466, 4.969, -11.946], [-3.269, 12.502, -11.938], [-6.35, 10.884, -11.859], [2.961, 6.26, -11.852], [-3.064, 7.683, -11.871], [-0.64, 9.869, -11.852], [0.699, 7.63, -10.953], [4.596, 4.567, -9.951], [-4.814, 9.234, -10.012], [0.118, 4.436, -9.297], [0.006, 6.999, -8.217], [-4.714, 6.892, -8.371], [-4.604, 11.546, -8.22], [0.072, 2.033, -8.043], [-2.221, 11.613, -6.597], [2.486, 2.302, -6.49], [-2.366, 2.322, -6.525], [-2.54, 7.009, -6.623], [-6.959, 9.278, -4.92], [2.32, 4.639, -4.92], [-2.32, 4.639, -4.92], [-2.32, 9.278, -4.92], [0.0, 9.278, -3.28], [-4.639, 9.278, -3.28], [4.639, 4.639, -3.28], [0.0, 4.639, -3.28], [-4.639, 6.959, -1.64], [-4.639, 11.598, -1.64], [0.0, 2.32, -1.64], [0.0, 6.959, -1.64], [-2.32, 2.32, 0.0], [-2.32, 6.959, 0.0], [-2.32, 11.598, 0.0], [2.32, 2.32, 0.0], [-2.32, 4.639, 1.64], [-2.32, 9.278, 1.64], [-6.959, 9.278, 1.64], [2.32, 4.639, 1.64], [4.639, 4.639, 3.28], [0.0, 4.639, 3.28], [0.0, 9.278, 3.28], [-4.639, 9.278, 3.28], [0.0, 2.32, 4.92], [0.0, 6.959, 4.92], [-4.639, 6.959, 4.92], [-4.639, 11.598, 4.92], [-2.295, 11.732, 6.598], [2.367, 2.136, 6.615], [2.322, 6.954, 6.525], [-2.334, 7.165, 6.488], [-2.68, 4.757, 8.024], [-2.448, 9.363, 8.212], [-7.076, 9.253, 8.364], [2.322, 4.701, 8.23], [-0.261, 4.87, 9.242], [-4.791, 9.263, 10.061], [-0.182, 9.383, 9.941], [2.928, 5.579, 10.925], [-3.115, 3.197, 11.846], [-6.33, 11.101, 11.849], [-8.759, 8.862, 11.848], [0.26, 4.386, 11.95], [-3.097, 7.782, 11.868], [-6.13, 6.239, 11.918], [-2.262, 9.292, 14.158], [-4.572, 6.977, 14.19], [-5.339, 12.37, 14.2], [-7.648, 10.067, 14.179], [0.824, 6.204, 14.159], [-1.49, 3.889, 14.17], [2.4, 4.653, 14.501], [0.074, 2.315, 14.507], [-0.714, 7.751, 14.496], [-3.029, 5.428, 14.5], [-3.794, 10.836, 14.518], [-6.117, 8.522, 14.518], [-5.733, 5.813, 15.81], [-3.41, 8.136, 15.808], [-0.325, 5.041, 15.806], [-2.641, 2.723, 15.807], [-8.821, 8.91, 15.816], [-6.5, 11.227, 15.813], [1.228, 3.493, 15.798], [-1.096, 1.178, 15.79], [-1.866, 6.585, 15.797], [-4.197, 4.271, 15.799], [-4.953, 9.674, 15.816], [-7.277, 7.361, 15.812], [2.386, 4.66, 17.487], [0.064, 2.338, 17.491], [-0.705, 7.748, 17.493], [-3.025, 5.427, 17.492], [-6.121, 8.521, 17.496], [-3.796, 10.845, 17.496], [0.839, 6.205, 17.456], [-1.48, 3.885, 17.455], [-5.348, 12.386, 17.494], [-7.66, 10.076, 17.487], [-2.25, 9.294, 17.484], [-4.567, 6.975, 17.491], [-0.326, 5.047, 19.094], [-6.51, 11.23, 19.082], [-3.411, 8.139, 19.094], [-2.641, 2.726, 19.096], [-8.824, 8.915, 19.078], [-5.734, 5.815, 19.09], [-7.277, 7.367, 19.124], [-4.184, 4.274, 19.103], [-1.095, 1.18, 19.12], [-4.958, 9.686, 19.123], [-1.868, 6.593, 19.106], [1.227, 3.505, 19.12], [0.067, 2.342, 20.686], [-6.115, 8.526, 20.698], [-3.022, 5.431, 20.689], [2.384, 4.661, 20.689], [-3.798, 10.843, 20.7], [-0.707, 7.75, 20.686], [-2.25, 9.298, 20.662], [0.838, 6.204, 20.676], [-5.346, 12.391, 20.655], [-4.573, 6.973, 20.661], [-1.48, 3.884, 20.675], [-7.665, 10.071, 20.656]]}}, {"contact_face": "(110)", "contact_strains_percent": [2.5, -3.4], "area_angstrom2": 86.1, "formula": "Cd28Hf44N48Te32", "electron_barrier_eV": 0.65, "hole_barrier_eV": 0.59, "interface_energy_J_per_m2": 1.25, "rough_electron_barriers_at_the_semiconductors_upper_and_lower_faces_from_the_field_in_its_middle_eV": [0.43, 0.87], "k_mesh": [4, 4, 1], "largest_force_eV_per_angstrom": 0.077, "relaxation_settled": true, "thickest_mixed_layer_angstrom": 0.0, "contact_atoms": 92, "contact_atoms_over_3.6_angstrom_from_the_semiconductors": 75, "structure_from_the_learned_potential": {"lattice_angstrom": [[9.278, 0.0, 0.0], [0.0, 9.278, 0.0], [0.146, 4.267, 38.822]], "species": ["Hf", "Hf", "Hf", "Hf", "Hf", "Hf", "N", "N", "N", "N", "N", "N", "N", "N", "N", "N", "Hf", "Hf", "Hf", "Hf", "Hf", "Hf", "N", "N", "N", "N", "N", "N", "N", "N", "Hf", "Hf", "Hf", "Hf", "Te", "Te", "Te", "Te", "Cd", "Cd", "Cd", "Cd", "Te", "Te", "Te", "Te", "Cd", "Cd", "Cd", "Cd", "Te", "Te", "Te", "Te", "Cd", "Cd", "Cd", "Cd", "Te", "Te", "Te", "Te", "Cd", "Cd", "Cd", "Cd", "Te", "Te", "Te", "Te", "Cd", "Cd", "Cd", "Cd", "Te", "Te", "Te", "Te", "Cd", "Cd", "Cd", "Cd", "Te", "Te", "Te", "Te", "Cd", "Cd", "Cd", "Te", "Te", "Te", "Cd", "Te", "Hf", "Hf", "Hf", "N", "N", "N", "Hf", "N", "N", "N", "Hf", "Hf", "Hf", "N", "Hf", "Hf", "N", "N", "Hf", "N", "N", "N", "N", "N", "N", "N", "N", "N", "Hf", "Hf", "Hf", "Hf", "Hf", "Hf", "N", "N", "N", "N", "N", "N", "Hf", "Hf", "Hf", "Hf", "Hf", "Hf", "N", "N", "N", "N", "N", "N", "Hf", "Hf", "Hf", "Hf", "Hf", "Hf"], "cartesian_positions_angstrom": [[6.996, 3.864, -16.786], [2.35, 0.747, -16.79], [2.349, 6.967, -16.751], [6.996, 6.92, -16.749], [2.35, 3.868, -16.69], [6.994, 0.742, -16.689], [4.662, 3.858, -16.724], [0.024, 0.758, -16.739], [4.688, 0.744, -16.721], [0.05, 3.86, -16.727], [4.675, 6.947, -16.695], [0.038, 6.939, -16.702], [2.351, 2.276, -15.209], [6.992, 2.334, -15.207], [6.99, 8.422, -15.1], [2.35, 5.467, -15.099], [4.672, 2.3, -15.033], [0.03, 2.311, -15.035], [4.647, 5.353, -14.991], [9.288, 8.536, -15.001], [4.721, 8.524, -14.969], [0.084, 5.365, -14.972], [6.987, 5.422, -14.975], [2.346, 8.468, -14.98], [4.942, 3.818, -13.742], [0.302, 0.79, -13.748], [4.395, 0.786, -13.737], [9.037, 3.824, -13.739], [9.198, 6.958, -13.627], [4.555, 6.931, -13.623], [6.988, 3.717, -13.522], [2.346, 0.894, -13.525], [7.117, 7.082, -13.409], [2.472, 6.81, -13.408], [6.967, 0.246, -11.689], [2.329, 4.38, -11.682], [6.962, 5.244, -11.113], [2.321, 8.651, -11.116], [0.234, 4.681, -9.844], [9.052, 9.22, -9.842], [4.873, 9.222, -9.849], [4.414, 4.687, -9.837], [9.289, 2.313, -8.262], [4.649, 2.315, -8.264], [9.287, 6.953, -8.141], [4.65, 6.959, -8.139], [6.97, 2.33, -6.592], [6.97, 6.942, -6.528], [2.333, 2.308, -6.591], [2.33, 6.975, -6.529], [6.959, 4.639, -4.92], [6.959, 9.278, -4.92], [2.32, 4.639, -4.92], [2.32, 9.278, -4.92], [0.0, 0.0, -3.28], [0.0, 4.639, -3.28], [4.639, 0.0, -3.28], [4.639, 4.639, -3.28], [0.0, 2.32, -1.64], [0.0, 6.959, -1.64], [4.639, 2.32, -1.64], [4.639, 6.959, -1.64], [2.32, 6.959, 0.0], [2.32, 2.32, 0.0], [6.959, 6.959, 0.0], [6.959, 2.32, 0.0], [2.32, 9.278, 1.64], [2.32, 4.639, 1.64], [6.959, 9.278, 1.64], [6.959, 4.639, 1.64], [4.639, 4.639, 3.28], [4.639, 0.0, 3.28], [9.278, 4.639, 3.28], [9.278, 0.0, 3.28], [4.639, 6.959, 4.92], [4.639, 2.32, 4.92], [9.278, 6.959, 4.92], [9.278, 2.32, 4.92], [6.946, 2.184, 6.55], [6.97, 7.114, 6.564], [2.332, 2.197, 6.529], [2.318, 7.098, 6.546], [2.284, 4.635, 8.056], [7.031, 4.635, 8.081], [6.614, 0.011, 8.344], [2.571, 0.024, 8.334], [9.222, 0.216, 8.924], [4.66, 4.689, 9.532], [9.297, 4.416, 9.714], [4.36, 7.248, 11.327], [0.399, 1.828, 11.484], [4.698, 3.164, 11.856], [3.192, 0.69, 11.884], [0.03, 5.952, 12.048], [2.626, 5.094, 12.594], [0.066, 3.64, 14.009], [0.157, 0.367, 14.026], [2.275, 3.66, 14.086], [2.344, 0.361, 14.088], [2.743, 6.45, 14.15], [4.92, 6.636, 14.143], [7.408, 0.369, 14.175], [7.352, 3.515, 14.212], [6.913, 6.574, 14.254], [2.694, 1.962, 15.32], [6.892, 1.927, 15.362], [2.496, 8.116, 15.462], [0.252, 1.943, 15.488], [7.205, 8.134, 15.511], [7.108, 5.027, 15.55], [0.209, 8.169, 15.606], [4.811, 8.074, 15.651], [2.511, 5.03, 15.669], [4.836, 5.097, 15.693], [0.156, 4.978, 15.682], [4.792, 1.939, 15.729], [2.515, 0.404, 17.112], [2.51, 3.428, 17.169], [7.129, 0.409, 17.175], [2.485, 6.61, 17.212], [7.12, 3.446, 17.197], [7.163, 6.574, 17.244], [0.188, 6.572, 17.19], [4.792, 0.363, 17.196], [4.811, 3.505, 17.226], [0.221, 0.414, 17.232], [0.182, 3.444, 17.243], [4.817, 6.578, 17.334], [0.185, 8.124, 18.806], [4.828, 8.147, 18.867], [0.175, 1.925, 18.843], [4.823, 1.926, 18.816], [0.176, 5.021, 18.814], [4.829, 5.007, 18.878], [2.5, 1.932, 18.839], [7.138, 1.927, 18.853], [2.494, 5.024, 18.867], [7.147, 5.019, 18.892], [2.498, 8.126, 18.866], [7.151, 8.127, 18.872], [7.14, 0.394, 20.454], [2.504, 0.393, 20.497], [7.138, 3.469, 20.498], [2.503, 3.468, 20.448], [7.144, 6.56, 20.495], [2.5, 6.586, 20.494], [0.18, 3.466, 20.439], [4.82, 3.468, 20.46], [0.182, 6.576, 20.432], [4.817, 6.576, 20.458], [0.188, 0.394, 20.441], [4.814, 0.396, 20.458]]}, "structure_relaxed_in_r2scan": {"lattice_angstrom": [[9.278, 0.0, 0.0], [0.0, 9.278, 0.0], [0.152, 4.276, 38.836]], "species": ["Hf", "Hf", "Hf", "Hf", "Hf", "Hf", "N", "N", "N", "N", "N", "N", "N", "N", "N", "N", "Hf", "Hf", "Hf", "Hf", "Hf", "Hf", "N", "N", "N", "N", "N", "N", "N", "N", "Hf", "Hf", "Hf", "Hf", "Te", "Te", "Te", "Te", "Cd", "Cd", "Cd", "Cd", "Te", "Te", "Te", "Te", "Cd", "Cd", "Cd", "Cd", "Te", "Te", "Te", "Te", "Cd", "Cd", "Cd", "Cd", "Te", "Te", "Te", "Te", "Cd", "Cd", "Cd", "Cd", "Te", "Te", "Te", "Te", "Cd", "Cd", "Cd", "Cd", "Te", "Te", "Te", "Te", "Cd", "Cd", "Cd", "Cd", "Te", "Te", "Te", "Te", "Cd", "Cd", "Cd", "Te", "Te", "Te", "Cd", "Te", "Hf", "Hf", "Hf", "N", "N", "N", "Hf", "N", "N", "N", "Hf", "Hf", "Hf", "N", "Hf", "Hf", "N", "N", "Hf", "N", "N", "N", "N", "N", "N", "N", "N", "N", "Hf", "Hf", "Hf", "Hf", "Hf", "Hf", "N", "N", "N", "N", "N", "N", "Hf", "Hf", "Hf", "Hf", "Hf", "Hf", "N", "N", "N", "N", "N", "N", "Hf", "Hf", "Hf", "Hf", "Hf", "Hf"], "cartesian_positions_angstrom": [[7.001, 3.898, -16.786], [2.33, 0.715, -16.778], [2.369, 7.004, -16.735], [6.966, 6.886, -16.74], [2.335, 3.86, -16.675], [7.001, 0.752, -16.671], [4.633, 3.865, -16.754], [0.003, 0.765, -16.775], [4.71, 0.748, -16.757], [0.064, 3.85, -16.764], [4.658, 6.951, -16.725], [0.041, 6.942, -16.739], [2.346, 2.295, -15.236], [6.99, 2.319, -15.23], [6.99, 8.436, -15.135], [2.348, 5.461, -15.133], [4.67, 2.303, -15.047], [0.021, 2.312, -15.033], [4.654, 5.358, -15.005], [9.3, 8.539, -15.028], [4.691, 8.522, -14.991], [0.054, 5.369, -15.0], [6.987, 5.429, -14.992], [2.348, 8.466, -14.998], [4.946, 3.813, -13.777], [0.303, 0.793, -13.78], [4.388, 0.796, -13.774], [9.03, 3.824, -13.77], [9.218, 6.959, -13.668], [4.569, 6.934, -13.663], [6.984, 3.762, -13.539], [2.346, 0.856, -13.544], [7.099, 7.108, -13.432], [2.433, 6.8, -13.433], [6.971, 0.254, -11.684], [2.332, 4.372, -11.682], [6.965, 5.256, -11.118], [2.319, 8.649, -11.115], [0.235, 4.693, -9.856], [9.057, 9.221, -9.845], [4.868, 9.217, -9.86], [4.418, 4.692, -9.848], [9.283, 2.32, -8.256], [4.645, 2.313, -8.26], [9.285, 6.954, -8.129], [4.647, 6.957, -8.131], [6.963, 2.331, -6.597], [6.965, 6.94, -6.532], [2.326, 2.308, -6.598], [2.327, 6.977, -6.532], [6.959, 4.639, -4.92], [6.959, 9.278, -4.92], [2.32, 4.639, -4.92], [2.32, 9.278, -4.92], [0.0, 0.0, -3.28], [0.0, 4.639, -3.28], [4.639, 0.0, -3.28], [4.639, 4.639, -3.28], [0.0, 2.32, -1.64], [0.0, 6.959, -1.64], [4.639, 2.32, -1.64], [4.639, 6.959, -1.64], [2.32, 6.959, 0.0], [2.32, 2.32, 0.0], [6.959, 6.959, 0.0], [6.959, 2.32, 0.0], [2.32, 9.278, 1.64], [2.32, 4.639, 1.64], [6.959, 9.278, 1.64], [6.959, 4.639, 1.64], [4.639, 4.639, 3.28], [4.639, 0.0, 3.28], [9.278, 4.639, 3.28], [9.278, 0.0, 3.28], [4.639, 6.959, 4.92], [4.639, 2.32, 4.92], [9.278, 6.959, 4.92], [9.278, 2.32, 4.92], [6.948, 2.155, 6.552], [6.968, 7.1, 6.56], [2.327, 2.177, 6.532], [2.314, 7.066, 6.546], [2.302, 4.61, 8.073], [7.034, 4.615, 8.082], [6.62, -0.014, 8.341], [2.568, -0.009, 8.312], [9.225, 0.173, 8.97], [4.678, 4.672, 9.571], [9.306, 4.402, 9.718], [4.36, 7.228, 11.334], [0.378, 1.772, 11.483], [4.687, 3.15, 11.891], [3.143, 0.686, 11.882], [0.008, 5.917, 12.047], [2.618, 5.131, 12.615], [0.076, 3.611, 14.04], [0.161, 0.401, 14.058], [2.27, 3.676, 14.104], [2.337, 0.378, 14.133], [2.741, 6.459, 14.17], [4.925, 6.65, 14.166], [7.41, 0.381, 14.226], [7.364, 3.529, 14.251], [6.908, 6.595, 14.287], [2.717, 1.981, 15.334], [6.885, 1.943, 15.384], [2.494, 8.13, 15.489], [0.254, 1.958, 15.54], [7.208, 8.147, 15.545], [7.117, 5.048, 15.562], [0.212, 8.164, 15.634], [4.81, 8.097, 15.657], [2.507, 5.044, 15.68], [4.844, 5.093, 15.695], [0.167, 5.005, 15.707], [4.792, 1.96, 15.768], [2.518, 0.411, 17.147], [2.51, 3.448, 17.202], [7.116, 0.421, 17.213], [2.468, 6.614, 17.24], [7.117, 3.477, 17.236], [7.196, 6.585, 17.272], [0.191, 6.584, 17.173], [4.776, 0.337, 17.204], [4.823, 3.552, 17.226], [0.252, 0.454, 17.226], [0.18, 3.416, 17.223], [4.804, 6.587, 17.345], [0.195, 8.128, 18.846], [4.821, 8.192, 18.882], [0.175, 1.94, 18.885], [4.828, 1.945, 18.85], [0.166, 5.035, 18.846], [4.85, 4.991, 18.898], [2.456, 1.952, 18.846], [7.184, 1.919, 18.856], [2.542, 5.038, 18.887], [7.113, 5.05, 18.874], [2.553, 8.123, 18.855], [7.1, 8.146, 18.872], [7.142, 0.406, 20.43], [2.505, 0.395, 20.482], [7.134, 3.496, 20.482], [2.51, 3.472, 20.431], [7.166, 6.566, 20.488], [2.48, 6.609, 20.492], [0.218, 3.464, 20.447], [4.796, 3.499, 20.468], [0.202, 6.586, 20.47], [4.798, 6.593, 20.444], [0.117, 0.418, 20.45], [4.888, 0.391, 20.467]]}}], "notes_on_the_results": {"notes": ["in cells 1, 2, 3 and 4 the two interfaces together are rich in the semiconductor's anions, as the search could choose among a face's endings and add atoms; a real contact with fewer to draw on could have another barrier", "at electron barriers under 0.12 eV the Fermi level is inside r²SCAN's own conduction band, whose electrons may hold the barrier up", "the search could add or remove atoms at the chemical potentials given, as if from a reservoir, and the interface energy includes what that gained; had the two crystals been their only source, with pure elements left over, the same cells would give 1.43 J/m², or less if those elements reacted in turn", "the calculated gap is 0.2 to 0.4 eV narrower than the measured one"]}, "run_times": ["structure search with the learned potential PET-MAD, 4 runs (78 to 168 atoms): 406 to 944 s each on 16 vCPUs (AMD EPYC, Intel Xeon).", "r²SCAN relaxation in our DFT code, 4 runs (78 to 168 atoms): 89 to 1,463 s each on 16 vCPUs (AMD EPYC).", "r²SCAN single point in our DFT code (78 atoms): 214 s on 16 vCPUs (AMD EPYC).", "r²SCAN single point in our DFT code, 2 runs (152 to 168 atoms): 243 to 741 s each on 60 vCPUs (AMD EPYC, Intel Xeon).", "r²SCAN single point in our DFT code (160 atoms): 318 s on 16 vCPUs (AMD EPYC)."]}